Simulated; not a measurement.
{"material": "amorphous Si₁₅Ge₅Se₈₀", "nominal_atomic_percent": {"Ge": 5.0, "Se": 80.0, "Si": 15.0}, "how_its_cells_were_made": "A learned potential (a NEP) cooled 6 melts of about 100 atoms (starting temperature 1200 K) at 0.7 K/ps, under 0.3 GPa, and another, PET-MAD, annealed them. VASP, in r²SCAN+rVV10 without spin, then relaxed each glass's atoms and volume at 0 K. The melts were cooled under a load, which was chosen to bring six trial glasses near their measured densities. So fast a quench leaves more disorder than a real glass has, and the composition may really crystallise or unmix.", "cell": "Number 2 of 6. One cell's values scatter about the glass's.", "atoms_in_the_cell": {"Ge": 5, "Se": 80, "Si": 15}, "structure": {"method": "A learned potential's quench, last relaxed in r²SCAN+rVV10 by our DFT code.", "cubic_cell_side_angstrom": 14.549, "positions_angstrom": {"Ge": [[9.63, 10.51, 12.3], [13.81, 1.37, 0.2], [6.48, 2.59, 0.01], [5.15, 5.99, 5.84], [4.41, 13.15, 14.05]], "Se": [[5.61, 9.89, 2.07], [2.09, 8.45, 6.15], [4.72, 6.7, 3.64], [6.01, 8.25, 11.13], [6.33, 9.42, 5.56], [7.55, 13.18, 10.99], [0.59, 8.06, 10.55], [1.99, 13.07, 9.49], [1.29, 9.9, 14.52], [4.62, 1.63, 1.13], [8.05, 5.69, 9.64], [2.62, 9.81, 4.29], [6.48, 1.82, 12.31], [5.06, 1.58, 8.17], [0.06, 5.57, 7.83], [14.42, 0.86, 12.54], [1.46, 2.69, 9.94], [10.01, 1.16, 12.08], [5.85, 5.03, 9.11], [9.37, 14.5, 10.2], [5.81, 7.79, 7.23], [3.59, 1.53, 5.0], [11.14, 11.91, 4.3], [9.28, 3.8, 8.86], [13.17, 9.93, 12.53], [12.71, 8.74, 5.86], [11.38, 6.83, 8.92], [12.79, 2.39, 8.06], [11.09, 9.33, 0.92], [4.1, 12.12, 11.92], [12.98, 12.31, 7.23], [1.76, 14.38, 7.55], [4.67, 8.33, 0.55], [1.72, 3.96, 13.51], [9.64, 0.73, 6.72], [10.06, 5.86, 14.36], [9.82, 10.0, 7.35], [3.69, 14.19, 10.79], [8.51, 5.15, 3.12], [3.27, 4.81, 6.72], [13.2, 9.65, 2.02], [7.83, 7.66, 12.52], [0.38, 9.92, 9.0], [9.61, 6.46, 5.96], [12.07, 6.27, 2.97], [12.74, 12.17, 12.11], [1.24, 12.26, 0.19], [12.03, 3.9, 6.4], [3.43, 9.57, 13.55], [8.54, 13.19, 7.09], [8.5, 2.95, 11.88], [9.27, 0.99, 4.45], [6.39, 4.96, 14.54], [6.48, 13.76, 2.19], [4.17, 6.93, 11.76], [0.94, 4.67, 2.51], [13.21, 4.36, 11.26], [6.55, 4.05, 5.72], [12.47, 14.22, 1.14], [4.91, 4.73, 11.2], [3.17, 12.59, 1.46], [1.72, 6.51, 9.27], [1.19, 7.02, 2.93], [12.71, 3.46, 0.25], [0.98, 1.33, 1.88], [8.2, 9.5, 13.95], [2.43, 9.96, 7.97], [10.72, 12.36, 13.33], [13.98, 6.81, 14.29], [3.72, 0.86, 13.58], [4.86, 12.7, 6.29], [8.62, 2.36, 1.03], [7.44, 12.04, 3.71], [6.72, 12.97, 14.53], [12.8, 0.78, 4.69], [6.89, 1.01, 4.67], [11.27, 9.0, 11.43], [0.27, 12.66, 3.83], [8.51, 7.49, 2.74], [8.29, 11.05, 10.39]], "Si": [[4.73, 8.96, 3.98], [10.9, 8.02, 7.04], [3.91, 0.16, 6.8], [12.94, 13.08, 5.09], [14.15, 3.83, 9.22], [11.65, 10.73, 6.19], [0.07, 4.72, 0.37], [13.73, 7.45, 1.95], [6.9, 13.4, 5.47], [8.44, 4.65, 0.92], [13.96, 14.54, 2.86], [10.48, 7.23, 1.64], [4.65, 3.01, 6.43], [0.38, 3.01, 11.92], [10.54, 5.17, 7.58]]}}, "density": {"method": "The volume that VASP's r²SCAN+rVV10 gave after the learned potential's quench.", "known_error": "It was about 4% under the measured density in 32 chalcogenide glasses and films.", "g_per_cm3": 3.83}, "thermal_conductivity": {"method": "Calculated by the harmonic theory of Allen and Feldman, in r²SCAN+rVV10 without spin, by our plane-wave PAW DFT code. That relaxed the cell's atoms again at its volume, to 0.003 eV/Å, and found its force constants by perturbation theory, at 300 eV and Γ. They were interpolated to 4×4×4 wavevectors, with the long-ranged forces of the Born charges. A mode's diffusivity sums its couplings to the others by the heat flux, and we gave that sum's delta function a Gaussian's standard deviation of 0.41 meV, which is four spacings of the lower half of the modes. The modes have Bose–Einstein statistics, and the structure is frozen at every temperature. Anharmonicity, the long free paths of sound waves, any electrons' heat and a film's interfaces are left out.", "known_error": "It usually reads low, and it failed its check on changes. For about 35 chalcogenide glasses and films at room temperature, it gave a median of about 0.75 of the measured value, and 0.6 to 1.15 for eight in ten. Most bulk selenides read about 0.7, as did Ge₂Sb₂Te₅, the best-measured film, while one laboratory's films and two Te-rich glasses mostly read high. It followed the changes among bulk Ge–Ga–Se glasses, but among like tellurides it did worse than assuming none. Other temperatures are unchecked, and many such glasses soften or crystallise below 600 K.", "at_300_k_w_per_m_k": 0.123, "along_x_y_and_z_at_300_k_w_per_m_k": [0.0893, 0.149, 0.132], "by_temperature_w_per_m_k": {"100 K": 0.11, "150 K": 0.117, "200 K": 0.12, "250 K": 0.122, "300 K": 0.123, "400 K": 0.125, "500 K": 0.125, "600 K": 0.126}}, "dielectric_response": {"method": "Perturbation theory in r²SCAN+rVV10 by our DFT code, on one shifted k-point, with the ions' part from the harmonic modes at Γ. One soft mode can dominate that part in a cell.", "known_error": "These weren't checked against measurements, and defect levels in a quenched cell's gap can inflate them. In 99 chalcogenide cells the electronic constant was a median 6% above that of a method in VASP, and the static one 9%.", "electronic_dielectric_constant": 5.62, "static_dielectric_constant": 6.99, "mean_born_charges_e": {"Ge": 2.19, "Se": -0.55, "Si": 2.19}}, "run_times": ["r²SCAN+rVV10 relaxation, perturbation theory with a field and Allen–Feldman sums in our DFT code (100 atoms): 995 s on 16 vCPUs (AMD EPYC)."]}